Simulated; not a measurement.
{"formula": "LiCaAcSe3", "space_group": "P2_1/m", "property": "effective masses", "method": {"name": "r²SCAN+rVV10 without spin–orbit coupling or phonons, as the bare bands' conductivity masses, averaged over each edge's carriers at 300 K", "program": "The DFT code and BoltzTraP2 26.3.1", "known_error": "In our tests against HSE06 with spin–orbit coupling, r²SCAN's mean masses were 8% off for the electrons of 12 semiconductors and 13% off for the holes of nine, which were mostly too light."}, "notes": ["A carrier's mass is the harmonic mean over directions.", "The distance to the next band is the least at one k-point, among the states within 0.1 eV of the edge.", "Coordinates of k are in the reciprocal axes of the conventional cell.", "The remaining notes are on the crystal's structure and ground state.", "The gap in r²SCAN+rVV10 is typically 20 to 30% too narrow, by our tests."], "values": {"electron_mass_mₑ": 0.51, "electron_masses_by_direction_mₑ": {"along b": 0.34, "at 4° from a": 0.37, "at 4° from the normal to the ab plane": 4.3}, "electron_density_of_states_mass_mₑ": 0.87, "effective_density_of_conduction_states_at_300_K_per_cm3": 2e+19, "conduction_bottom_at": "Γ", "distance_to_the_next_conduction_band_eV": 0.27, "hole_mass_mₑ": 0.98, "hole_masses_by_direction_mₑ": {"at 5° from [101]": 0.53, "at 8° from [10−1]": 1.2, "along b": 2.9}, "hole_density_of_states_mass_mₑ": 1.2, "effective_density_of_valence_states_at_300_K_per_cm3": 3.2e+19, "valence_top_at": "zone-boundary point k = (0.5, 0, −0.5)", "distance_to_the_next_valence_band_eV": 0.18}, "structure": {"cell": {"a": 8.622, "b": 4.207, "c": 9.07, "beta": 103.13}, "sites": [["Li", "2e", 0.0913, 0.25, 0.0923], ["Ca", "2e", 0.6627, 0.25, 0.6617], ["Ac", "2e", 0.1854, 0.25, 0.7332], ["Se", "2e", 0.1005, 0.25, 0.369], ["Se", "2e", 0.5723, 0.25, 0.3307], ["Se", "2e", 0.7914, 0.25, 0.9953]], "relaxed_in": "r²SCAN+rVV10", "starting_structure": "a calculated one from the Alexandria database"}, "ground_state": {"method": "r²SCAN+rVV10", "program": "dft", "energy_above_hull_meV_per_atom": 41, "magnetic_order": "none"}, "run_times": {"this_property": ["r²SCAN+rVV10 single point with band energies, 6 runs (12 atoms, 36 k-points): from 9 s (bands at 52 k-points) to 88 s (bands at 320 k-points) on 16 vCPUs, summing to 5.2 min.", "BoltzTraP2, band interpolation and Boltzmann transport (12 atoms, 5 bands, 773 irreducible k-points): 21 s on 4 vCPUs (AMD EPYC).", "Together these used 84 vCPU-minutes."]}}